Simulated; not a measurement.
{"formula": "BiMoO4F", "space_group": "P2_1/c", "property": "band gap under pressure", "method": {"name": "r²SCAN, from cells of slightly less and more volume with the shape and atoms relaxed, at 0 K", "program": "dft", "known_error": "In our tests of r²SCAN on nine mostly stiff crystals without moments, the gap's dE/d ln V was on average 1.0 eV from the measured one and its dE/dP 7 meV per GPa, though a soft crystal's error per GPa can be many times that."}, "notes": ["The slopes leave out spin–orbit coupling, which can change them.", "The remaining notes are on the crystal's structure and ground state.", "With spin–orbit coupling a gap in r²SCAN is usually too narrow, so it needn't be nearer the real one than the gap without."], "structure": {"cell": {"a": 5.309, "b": 12.656, "c": 6.876, "beta": 113.35}, "sites": [["Bi", "4e", 0.1326, 0.0584, 0.3005], ["Mo", "4e", 0.4283, 0.1441, 0.8711], ["O", "4e", 0.2033, 0.0662, 0.9518], ["O", "4e", 0.2584, 0.6557, 0.4125], ["O", "4e", 0.3016, 0.2282, 0.2918], ["O", "4e", 0.4874, 0.076, 0.6647], ["F", "4e", 0.0696, 0.5976, 0.9823]], "relaxed_in": "r²SCAN", "starting_structure": "a guess, made by putting other elements into another crystal's structure, and relaxing or resizing it with learned potentials"}, "values": {"gap_slope_with_pressure_meV_per_GPa": -88.0, "gap_slope_with_log_volume_eV": 5.51, "least_direct_gap_slope_with_log_volume_eV": 4.37, "hydrostatic_bulk_modulus_GPa": 62.7}, "ground_state": {"method": "r²SCAN", "program": "dft", "energy_above_hull_meV_per_atom": 0, "band_gap_eV": 3.33, "band_gap_with_spin_orbit_eV": 3.07, "magnetic_order": "none"}, "notes_on_the_results": {"notes": ["With 2% less and more volume (steps of 0.02 in ln V), and the shape and atoms relaxed, the pressure changes by +1.37 and −1.14 GPa, which is a bulk modulus of 62.7 GPa. Each 1% of volume changes a by 0.30%, b by 0.37% and c by 0.35%, and the angles too.", "The r²SCAN gap changes by −109 meV when squeezed and by +111 meV when stretched, so dE/d ln V is 5.51 eV and dE/dP is −88.0 meV per GPa.", "The least direct gap changes by −87 meV when squeezed and by +88 meV when stretched, so its dE/d ln V is 4.37 eV and its dE/dP is −69.7 meV per GPa.", "The remaining notes are on the crystal's structure and ground state.", "Without spin–orbit coupling, a wide gap in r²SCAN of an oxide of Bi is typically within about 10% of the measured edge of absorption."]}, "run_times": {"this_property": ["r²SCAN relaxation in a fixed cell, 9 runs (28 atoms, 96 k-points): from 33 s (7 steps) to 93 s (6 steps) on 16 vCPUs, summing to 10 min.", "r²SCAN single point with band energies, 3 runs (28 atoms, 24 k-points, bands at 33 k-points): 8 to 29 s each on 16 vCPUs, summing to 59 s.", "Together these used 3.0 vCPU-hours."]}}